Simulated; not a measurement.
{"material": "CuAl on 4H-SiC(0001)", "family": "contacts to silicon carbide", "design": {"semiconductor": "4H-SiC", "face": "(0001)", "contact": "CuAl"}, "name": "CuAl on 4H-SiC(0001)", "semiconductor": "4H-SiC", "semiconductor_face": "(0001)", "contact": "CuAl", "contact_structure": "relaxed from COD 9017528", "contact_space_group": "C2/m", "spin": "none, so any magnetic order is left out", "terminating_element": null, "segregated_element": null, "method": "Periodic cells of alternating semiconductor and contact, each with two interfaces and its own orientation of the contact, which takes the strain. The learned potential PET-MAD chose each cell's endings and arrangement. Our DFT code then relaxed all but the semiconductor's middle in r²SCAN (PAW, 480 eV). A barrier joins r²SCAN's Fermi level to the bulk's HSE06 band edges through the electrostatic potential in that middle, with spin–orbit coupling in the valence edge. It is the named face's, and the interface energy is the mean of that face's and the opposite one's. The interface energy is against the bulk semiconductor and the strained contact, whose strain energy is the learned potential's, at the chemical potentials given, which are in the middle of any range that is left free, and against the pure element for any added atoms. That with no reservoir has each cell at the potentials that favour it least, of those that the two crystals allow. A relaxation has settled once its forces are under 0.12 eV/Å and the next step promises under 0.03 eV, or once they are under 0.35 eV/Å and two steps have gained under 0.03 eV.", "check_against_measurements": {"summary": "This method failed its comparison with measurements on such contacts. Against 8 published barriers of cleanly laid or reacted contacts on bare 6H-SiC, it was 0.39 eV off (root mean square), and 0.18 eV too high on average. Seven more, on oxygen-covered 3C-SiC, were 0.71 eV too low. Over all 15, the difference between two contacts was 0.51 eV off, which is worse than the 0.41 eV of predicting none, and had the right sign in only 12 of 23 pairs that differ by 0.2 eV or more. Most compounds, and interface energies, are unchecked. The calculated gaps are 0.11 to 0.14 eV under the measured ones in Hara's thesis (Kyoto University). So these values are this method's, and aren't known to be a real contact's.", "properties": {}}, "notes": ["with one cell, the barrier is that of the arrangement found, and another search could give a different one", "on this polar face the barrier is rough, as the potential's slope in the semiconductor's middle is followed in a straight line to the face", "every interface is clean and at 0 K; the search lets the outer 3 to 4 Å of each crystal mix, which for a reactive metal can take up most or all of the contact, as that may be only 11 Å thick", "the search is short and can miss the lowest arrangement, and the barriers have no image lowering or band bending", "the k-mesh is shifted to leave out the zone's centre, so states at a band's very edge aren't sampled; a negative barrier means that the Fermi level lies in the band, and its size is rough", "VASP supplied the band edges' small steps from the k-mesh to the true extrema, and the spin–orbit shift", "the search could add or remove outer atoms, so the element that meets the contact needn't be the one that usually ends this face"], "electron_barrier_eV": 1.38, "hole_barrier_eV": 1.76, "hse06_band_gap_eV": 3.14, "interface_energy_J_per_m2": 1.99, "interface_energy_with_no_reservoir_J_per_m2": 2.09, "values_are": "means over the cells", "cells_without_a_result": 0, "barrier_standard_error_eV": 0.27, "barrier_standard_error_is": "from the 0.27 eV by which such a contact's cells usually scatter", "chemical_potentials_against_the_elements_eV": {"Si": -0.36, "C": -0.36, "Cu": -0.24, "Al": -0.24}, "cells": [{"contact_face": "(100)", "contact_strains_percent": [2.9, 0.1], "area_angstrom2": 57.4, "formula": "C63Al30Cu27Si63", "electron_barrier_eV": 1.38, "hole_barrier_eV": 1.76, "interface_energy_J_per_m2": 1.99, "rough_electron_barrier_at_the_opposite_face_eV": 2.25, "k_mesh": [4, 4, 1], "largest_force_eV_per_angstrom": 0.07, "relaxation_settled": true, "thickest_mixed_layer_angstrom": 0.0, "contact_atoms": 57, "contact_atoms_over_3.6_angstrom_from_the_semiconductors": 39, "structure_from_the_learned_potential": {"lattice_angstrom": [[-1.538, 7.991, 0.0], [-6.152, -5.327, 0.0], [0.562, 3.394, 37.165]], "species": ["Al", "Al", "Al", "Al", "Cu", "Cu", "Cu", "Cu", "Al", "Al", "Cu", "Cu", "Al", "Al", "Al", "Al", "C", "C", "C", "C", "C", "C", "C", "Si", "Si", "Si", "Si", "Si", "Si", "Si", "C", "C", "C", "C", "C", "C", "C", "Si", "Si", "Si", "Si", "Si", "Si", "Si", "C", "C", "C", "C", "C", "C", "C", "Si", "Si", "Si", "Si", "Si", "Si", "Si", "C", "C", "C", "C", "C", "C", "C", "Si", "Si", "Si", "Si", "Si", "Si", "Si", "C", "C", "C", "C", "C", "C", "C", "Si", "Si", "Si", "Si", "Si", "Si", "Si", "C", "C", "C", "C", "C", "C", "C", "Si", "Si", "Si", "Si", "Si", "Si", "Si", "C", "C", "C", "C", "C", "C", "C", "Si", "Si", "Si", "Si", "Si", "Si", "Si", "C", "C", "C", "C", "C", "C", "C", "Si", "Si", "Si", "Si", "Si", "Si", "Si", "C", "C", "C", "C", "C", "C", "C", "Si", "Si", "Si", "Si", "Si", "Si", "Si", "Cu", "Al", "Al", "Al", "Al", "Cu", "Cu", "Al", "Cu", "Al", "Cu", "Al", "Cu", "Cu", "Al", "Al", "Al", "Cu", "Cu", "Cu", "Cu", "Al", "Al", "Al", "Al", "Cu", "Cu", "Al", "Al", "Cu", "Cu", "Cu", "Cu", "Al", "Al", "Al", "Al", "Cu", "Cu", "Cu", "Cu"], "cartesian_positions_angstrom": [[-7.372, 2.954, -14.93], [-4.371, 5.478, -14.918], [-3.289, 1.177, -14.641], [-6.398, -1.427, -14.614], [-2.812, 3.639, -14.397], [-5.79, 1.153, -14.358], [-4.195, -0.911, -13.611], [-1.144, 1.816, -13.528], [-1.98, 6.004, -13.463], [-4.897, 2.856, -12.524], [-7.462, 2.763, -12.417], [-3.951, 5.281, -12.404], [-4.975, -2.871, -12.379], [-2.367, -0.051, -12.285], [-5.924, -0.004, -12.217], [-2.097, 3.583, -12.06], [-4.612, 2.634, -10.451], [-7.684, 2.658, -10.402], [-3.091, 5.275, -10.415], [-3.019, -0.006, -10.387], [-4.646, -2.668, -10.385], [-1.566, 2.721, -10.349], [-6.127, -0.003, -10.292], [-4.637, 4.412, -9.815], [-6.182, -3.553, -9.811], [-3.082, 1.772, -9.809], [-6.15, 1.792, -9.797], [-4.571, -0.9, -9.786], [-1.505, -0.923, -9.791], [-1.53, 4.467, -9.7], [-3.084, 1.774, -7.888], [-6.167, -3.549, -7.887], [-4.623, 4.428, -7.891], [-4.599, -0.895, -7.876], [-6.148, 1.782, -7.876], [-1.528, -0.904, -7.877], [-1.543, 4.452, -7.829], [-6.162, 3.554, -7.259], [-1.545, 0.883, -7.264], [-4.614, 0.885, -7.256], [-6.144, -1.78, -7.248], [-3.088, 3.545, -7.25], [-3.068, -1.788, -7.256], [-1.529, 6.228, -7.231], [-1.541, 0.886, -5.355], [-3.079, 3.549, -5.347], [-6.149, -1.777, -5.346], [-1.535, 6.219, -5.337], [-3.072, -1.78, -5.351], [-4.614, 0.886, -5.35], [-6.154, 3.553, -5.352], [-6.154, -3.554, -4.732], [-1.538, 4.438, -4.73], [-4.611, -0.89, -4.731], [-6.148, 1.778, -4.728], [-1.538, -0.888, -4.729], [-3.077, 1.774, -4.731], [-4.616, 4.438, -4.73], [-6.152, -3.552, -2.836], [-1.538, 4.44, -2.836], [-4.614, -0.888, -2.836], [-6.152, 1.776, -2.836], [-1.538, -0.888, -2.836], [-3.076, 1.776, -2.836], [-4.614, 4.44, -2.836], [-4.614, -2.664, -2.205], [-6.152, 0.0, -2.205], [-3.076, 0.0, -2.205], [-4.614, 2.664, -2.205], [0.0, 0.0, -2.205], [-1.538, 2.664, -2.205], [-3.076, 5.327, -2.205], [-4.614, -2.664, -0.312], [-6.152, 0.0, -0.312], [-3.076, 0.0, -0.312], [-4.614, 2.664, -0.312], [0.0, 0.0, -0.312], [-1.538, 2.664, -0.312], [-3.076, 5.327, -0.312], [-6.152, -3.552, 0.312], [-1.538, 4.44, 0.312], [-4.614, -0.888, 0.312], [-6.152, 1.776, 0.312], [-1.538, -0.888, 0.312], [-3.076, 1.776, 0.312], [-4.614, 4.44, 0.312], [-6.152, -3.552, 2.199], [-1.538, 4.44, 2.199], [-4.614, -0.888, 2.199], [-6.152, 1.776, 2.199], [-1.538, -0.888, 2.199], [-3.076, 1.776, 2.199], [-4.614, 4.44, 2.199], [-1.538, 0.888, 2.83], [-3.076, 3.552, 2.83], [-6.152, -1.776, 2.83], [-1.538, 6.215, 2.83], [-3.076, -1.776, 2.83], [-4.614, 0.888, 2.83], [-6.152, 3.552, 2.83], [-1.537, 0.887, 4.726], [-3.075, 3.552, 4.726], [-6.153, -1.775, 4.727], [-1.535, 6.219, 4.727], [-3.073, -1.774, 4.732], [-4.617, 0.888, 4.726], [-6.147, 3.554, 4.727], [-6.149, -3.553, 5.341], [-1.541, 4.445, 5.346], [-4.616, -0.888, 5.349], [-6.15, 1.78, 5.355], [-1.532, -0.888, 5.353], [-3.08, 1.774, 5.341], [-4.61, 4.441, 5.354], [-6.148, -3.552, 7.228], [-3.081, 1.769, 7.228], [-1.547, 4.449, 7.238], [-4.619, -0.889, 7.243], [-4.609, 4.443, 7.252], [-6.15, 1.786, 7.255], [-1.523, -0.888, 7.251], [-1.539, 2.663, 7.817], [-3.066, -0.011, 7.854], [-4.615, -2.67, 7.868], [-6.161, 0.007, 7.87], [-4.606, 2.669, 7.884], [-7.684, 2.678, 7.893], [-3.082, 5.334, 7.9], [-1.551, 2.658, 9.686], [-3.052, -0.034, 9.742], [-4.62, -2.672, 9.766], [-6.178, 0.006, 9.768], [-4.592, 2.667, 9.789], [-6.133, -5.289, 9.817], [-3.095, 5.333, 9.829], [-3.056, 1.747, 10.343], [-4.614, -0.877, 10.349], [-1.546, 4.402, 10.388], [-6.18, -3.489, 10.414], [-6.128, 1.775, 10.454], [-1.492, -0.872, 10.488], [-4.646, 4.428, 10.509], [-1.113, 3.004, 12.444], [-2.582, 0.792, 12.624], [-5.035, -1.276, 12.689], [-2.762, 4.679, 12.797], [-5.802, 1.898, 12.906], [-2.276, 7.083, 12.906], [-5.12, 4.346, 12.935], [-5.947, -4.03, 13.658], [-3.616, 2.584, 14.002], [-2.81, -1.538, 14.016], [-6.762, -0.095, 14.007], [-4.568, 0.514, 15.056], [-2.015, 0.696, 15.065], [-5.098, -1.98, 15.082], [-1.497, 3.195, 15.146], [-1.912, 6.853, 15.438], [-5.046, 4.119, 15.475], [-6.002, -4.033, 16.282], [-2.912, -1.389, 16.388], [-6.616, -0.225, 16.474], [-3.524, 2.412, 16.476], [-2.968, 4.89, 17.315], [-6.061, 2.24, 17.309], [-4.953, -2.154, 17.696], [-1.859, 0.518, 17.683], [-1.337, 3.005, 17.789], [-4.416, 0.338, 17.744], [-6.705, -0.115, 18.834], [-3.63, 2.538, 18.829], [-5.929, -4.12, 18.856], [-2.851, -1.461, 18.857], [-5.915, 2.079, 19.898], [-2.836, 4.732, 19.898], [-2.32, 7.222, 20.073], [-5.363, 4.579, 20.086], [-4.272, 0.171, 20.353], [-1.198, 2.854, 20.389], [-6.824, 0.025, 21.188], [-3.732, 2.642, 21.168], [-5.864, -4.191, 21.344], [-2.801, -1.516, 21.424]]}, "structure_relaxed_in_r2scan": {"lattice_angstrom": [[-1.538, 7.991, 0.0], [-6.152, -5.327, 0.0], [0.627, 3.314, 37.159]], "species": ["Al", "Al", "Al", "Al", "Cu", "Cu", "Cu", "Cu", "Al", "Al", "Cu", "Cu", "Al", "Al", "Al", "Al", "C", "C", "C", "C", "C", "C", "C", "Si", "Si", "Si", "Si", "Si", "Si", "Si", "C", "C", "C", "C", "C", "C", "C", "Si", "Si", "Si", "Si", "Si", "Si", "Si", "C", "C", "C", "C", "C", "C", "C", "Si", "Si", "Si", "Si", "Si", "Si", "Si", "C", "C", "C", "C", "C", "C", "C", "Si", "Si", "Si", "Si", "Si", "Si", "Si", "C", "C", "C", "C", "C", "C", "C", "Si", "Si", "Si", "Si", "Si", "Si", "Si", "C", "C", "C", "C", "C", "C", "C", "Si", "Si", "Si", "Si", "Si", "Si", "Si", "C", "C", "C", "C", "C", "C", "C", "Si", "Si", "Si", "Si", "Si", "Si", "Si", "C", "C", "C", "C", "C", "C", "C", "Si", "Si", "Si", "Si", "Si", "Si", "Si", "C", "C", "C", "C", "C", "C", "C", "Si", "Si", "Si", "Si", "Si", "Si", "Si", "Cu", "Al", "Al", "Al", "Al", "Cu", "Cu", "Al", "Cu", "Al", "Cu", "Al", "Cu", "Cu", "Al", "Al", "Al", "Cu", "Cu", "Cu", "Cu", "Al", "Al", "Al", "Al", "Cu", "Cu", "Al", "Al", "Cu", "Cu", "Cu", "Cu", "Al", "Al", "Al", "Al", "Cu", "Cu", "Cu", "Cu"], "cartesian_positions_angstrom": [[-7.404, 3.006, -14.904], [-4.385, 5.511, -14.959], [-3.323, 1.209, -14.602], [-6.433, -1.374, -14.593], [-2.84, 3.659, -14.346], [-5.814, 1.181, -14.378], [-4.197, -0.916, -13.621], [-1.163, 1.848, -13.498], [-1.992, 6.047, -13.486], [-4.928, 2.882, -12.513], [-7.497, 2.782, -12.404], [-3.99, 5.32, -12.454], [-4.999, -2.85, -12.34], [-2.391, -0.037, -12.262], [-5.887, 0.076, -12.211], [-2.205, 3.631, -11.973], [-4.598, 2.622, -10.46], [-7.672, 2.65, -10.385], [-3.077, 5.252, -10.428], [-3.012, -0.014, -10.376], [-4.635, -2.675, -10.375], [-1.55, 2.707, -10.345], [-6.123, -0.013, -10.301], [-4.63, 4.401, -9.805], [-6.167, -3.564, -9.791], [-3.07, 1.759, -9.79], [-6.142, 1.783, -9.784], [-4.564, -0.911, -9.777], [-1.493, -0.932, -9.79], [-1.512, 4.455, -9.681], [-3.076, 1.768, -7.885], [-6.16, -3.558, -7.881], [-4.613, 4.42, -7.894], [-4.594, -0.898, -7.876], [-6.14, 1.774, -7.877], [-1.523, -0.914, -7.882], [-1.534, 4.446, -7.828], [-6.154, 3.546, -7.254], [-1.539, 0.874, -7.26], [-4.607, 0.881, -7.25], [-6.136, -1.786, -7.243], [-3.08, 3.539, -7.244], [-3.065, -1.794, -7.254], [-1.525, 6.223, -7.23], [-1.538, 0.881, -5.355], [-3.076, 3.546, -5.348], [-6.147, -1.78, -5.347], [-1.532, 6.217, -5.339], [-3.07, -1.784, -5.352], [-4.61, 0.883, -5.35], [-6.151, 3.55, -5.352], [-6.151, -3.557, -4.73], [-1.536, 4.437, -4.729], [-4.608, -0.893, -4.73], [-6.146, 1.775, -4.726], [-1.536, -0.891, -4.728], [-3.074, 1.771, -4.729], [-4.613, 4.435, -4.728], [-6.152, -3.552, -2.836], [-1.538, 4.44, -2.836], [-4.614, -0.888, -2.836], [-6.152, 1.776, -2.836], [-1.538, -0.888, -2.836], [-3.076, 1.776, -2.836], [-4.614, 4.44, -2.836], [-4.614, -2.664, -2.205], [-6.152, 0.0, -2.205], [-3.076, 0.0, -2.205], [-4.614, 2.664, -2.205], [0.0, 0.0, -2.205], [-1.538, 2.664, -2.205], [-3.076, 5.327, -2.205], [-4.614, -2.664, -0.312], [-6.152, 0.0, -0.312], [-3.076, 0.0, -0.312], [-4.614, 2.664, -0.312], [0.0, 0.0, -0.312], [-1.538, 2.664, -0.312], [-3.076, 5.327, -0.312], [-6.152, -3.552, 0.312], [-1.538, 4.44, 0.312], [-4.614, -0.888, 0.312], [-6.152, 1.776, 0.312], [-1.538, -0.888, 0.312], [-3.076, 1.776, 0.312], [-4.614, 4.44, 0.312], [-6.152, -3.552, 2.199], [-1.538, 4.44, 2.199], [-4.614, -0.888, 2.199], [-6.152, 1.776, 2.199], [-1.538, -0.888, 2.199], [-3.076, 1.776, 2.199], [-4.614, 4.44, 2.199], [-1.538, 0.888, 2.83], [-3.076, 3.552, 2.83], [-6.152, -1.776, 2.83], [-1.538, 6.215, 2.83], [-3.076, -1.776, 2.83], [-4.614, 0.888, 2.83], [-6.152, 3.552, 2.83], [-1.54, 0.886, 4.729], [-3.078, 3.552, 4.728], [-6.155, -1.776, 4.729], [-1.536, 6.219, 4.73], [-3.075, -1.773, 4.735], [-4.62, 0.887, 4.729], [-6.149, 3.553, 4.729], [-6.15, -3.554, 5.34], [-1.543, 4.445, 5.344], [-4.618, -0.888, 5.348], [-6.152, 1.78, 5.356], [-1.533, -0.888, 5.354], [-3.082, 1.772, 5.34], [-4.612, 4.442, 5.352], [-6.15, -3.554, 7.228], [-3.084, 1.766, 7.23], [-1.549, 4.448, 7.237], [-4.622, -0.888, 7.245], [-4.612, 4.442, 7.251], [-6.151, 1.785, 7.26], [-1.526, -0.887, 7.256], [-1.543, 2.661, 7.812], [-3.07, -0.013, 7.857], [-4.617, -2.67, 7.864], [-6.165, 0.005, 7.871], [-4.605, 2.668, 7.884], [-7.684, 2.678, 7.895], [-3.084, 5.333, 7.894], [-1.559, 2.654, 9.681], [-3.059, -0.034, 9.759], [-4.622, -2.67, 9.763], [-6.18, 0.002, 9.773], [-4.59, 2.668, 9.798], [-6.13, -5.288, 9.829], [-3.093, 5.338, 9.824], [-3.056, 1.749, 10.351], [-4.626, -0.887, 10.346], [-1.553, 4.397, 10.383], [-6.185, -3.484, 10.396], [-6.124, 1.773, 10.442], [-1.49, -0.872, 10.487], [-4.649, 4.437, 10.498], [-1.124, 3.017, 12.428], [-2.568, 0.818, 12.63], [-5.029, -1.286, 12.7], [-2.758, 4.705, 12.776], [-5.843, 1.926, 12.89], [-2.309, 7.102, 12.919], [-5.107, 4.359, 12.915], [-5.954, -3.999, 13.625], [-3.631, 2.621, 13.983], [-2.822, -1.539, 14.039], [-6.78, -0.074, 14.005], [-4.582, 0.532, 15.06], [-2.023, 0.701, 15.064], [-5.117, -1.957, 15.103], [-1.495, 3.196, 15.139], [-1.925, 6.854, 15.46], [-5.031, 4.141, 15.476], [-5.981, -4.033, 16.279], [-2.909, -1.391, 16.409], [-6.632, -0.231, 16.473], [-3.521, 2.406, 16.466], [-2.961, 4.872, 17.309], [-6.047, 2.217, 17.274], [-4.949, -2.157, 17.712], [-1.845, 0.504, 17.682], [-1.305, 2.977, 17.768], [-4.393, 0.319, 17.768], [-6.713, -0.122, 18.835], [-3.608, 2.53, 18.832], [-5.922, -4.132, 18.85], [-2.837, -1.475, 18.856], [-5.919, 2.071, 19.868], [-2.854, 4.746, 19.923], [-2.31, 7.209, 20.074], [-5.356, 4.556, 20.086], [-4.264, 0.171, 20.388], [-1.193, 2.861, 20.396], [-6.812, 0.021, 21.209], [-3.706, 2.618, 21.17], [-5.856, -4.207, 21.322], [-2.781, -1.551, 21.414]]}}], "notes_on_the_results": {"notes": ["the search could add or remove atoms at the chemical potentials given, as if from a reservoir, and the interface energy includes what that gained; had the two crystals been their only source, with pure elements left over, the same cells would give 2.09 J/m², or less if those elements reacted in turn"]}, "run_times": ["structure search with the learned potential PET-MAD (183 atoms): 650 s on 16 vCPUs (Intel Xeon).", "r²SCAN relaxation in our DFT code (183 atoms): 136 s on 16 vCPUs (AMD EPYC).", "r²SCAN single point in our DFT code (183 atoms): 901 s on 16 vCPUs (Intel Xeon)."]}